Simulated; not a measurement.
{"formula": "Ca4Ta2O9", "space_group": "P2_1/c", "property": "point defect", "of": {"defect": "Ta on Ca's site", "site": ["Ca", "2d", 0.5, 0, 0.5]}, "method": {"name": "DD-RSH-CAM supercell at one k-point, with the atoms held where r²SCAN left them after a search in PBEsol, and corrected for its size", "program": "VASP 6.6.1, with our DFT code for the band gap and the permittivities, and pydefect 0.10.1 for the correction"}, "notes": ["The remaining notes are on the crystal's structure and ground state.", "In a wide-gap oxide of Ti, V, Nb, Ta, Mo or W, the gap in r²SCAN is typically 0 to 15% below the measured edge of absorption, by our tests."], "caution": "Some of these results are doubtful; see the notes after them.", "structure": {"cell": {"a": 9.807, "b": 5.519, "c": 17.046, "beta": 124.04}, "sites": [["Ca", "2a", 0, 0, 0], ["Ca", "2d", 0.5, 0, 0.5], ["Ca", "4e", 0.0463, 0.0196, 0.395], ["Ca", "4e", 0.2855, 0.5033, 0.7709], ["Ca", "4e", 0.3773, 0.0183, 0.0715], ["Ta", "4e", 0.174, 0.5079, 0.3358], ["Ta", "4e", 0.3322, 0.5105, 0.1641], ["O", "4e", 0.0458, 0.699, 0.7498], ["O", "4e", 0.1226, 0.6154, 0.4238], ["O", "4e", 0.172, 0.1702, 0.5533], ["O", "4e", 0.1979, 0.7039, 0.6293], ["O", "4e", 0.2236, 0.0923, 0.735], ["O", "4e", 0.2638, 0.2103, 0.4038], ["O", "4e", 0.378, 0.6783, 0.3987], ["O", "4e", 0.4434, 0.6183, 0.1069], ["O", "4e", 0.48, 0.2089, 0.2176]], "relaxed_in": "r²SCAN", "starting_structure": "a calculated one from the Materials Project"}, "values": {"stable_charges": null, "transition_levels": null}, "ground_state": {"method": "r²SCAN", "program": "our DFT code", "energy_above_hull_meV_per_atom": 0, "magnetic_order": "none"}, "notes_on_the_results": {"notes": ["Charges from +3 to −3 were calculated, in a supercell of 120 atoms whose images lie 11.0 Å apart. There, at one mean-value k-point, away from Γ, VASP relaxed 29 defect structures with PBEsol, and then, with r²SCAN, the best at each charge that the defect held. A relaxation stops, often at its first step in the second functional, once it is predicted to gain under 4 meV more in the first or 8 meV in the second, and that gain is counted. One that runs out of steps may have up to 50 meV left. The size correction (after Kumagai and Oba) uses a static permittivity of 19 to 36 by axis. Of three sites it is on the one that is lowest at a charge of +3, by 1.89 and 2.13 eV in PBEsol. Its other charges were started only there, and on another site its levels may differ. Of the five sites that Ca has, only three were calculated.", "VASP then ran DD-RSH-CAM on seven of the defect's structures and on the perfect cell, with the atoms held. Those are the states that were stable in r²SCAN or might become so, with any other spin that lay lowest in PBEsol but that neither of the two could hold, and the hybrid hasn't tested any other charge. The valence-band top is the perfect cell's highest level, moved by r²SCAN's step from its k-point to the true top, and the gap of 7.0 eV is DD-RSH-CAM's by our DFT code. These values leave out spin–orbit coupling, which narrows the ground state's gap by 0.05 eV. DD-RSH-CAM's share of exact exchange falls from 100% at short range to 25% at long range, which is the inverse of the crystal's electronic permittivity, and is half way between at 0.3 Å. Where a band edge is made of d levels whose shell isn't full, DD-RSH-CAM's gap can be far too wide: by 1 to 3 eV in the monoxides from MnO to NiO (Liu et al., 2020, J. Phys.: Condens. Matter 32, 015502). In our tests it is 0.7 eV too wide in TiO₂, whose shell is empty, and in LiCoO₂, whose cobalt has no moment, it is 6.5 eV where HSE06 gives 4.2.", "Its levels in DD-RSH-CAM aren't settled, since at a charge of −2 a carrier has a wide orbital, which in so small a cell gains up to 0.4 eV too much by exchange with itself.", "Counting from the valence-band top, the study from r²SCAN's energies, in HSE06's gap of 5.6 eV, has (+3/+2) at 4.69 eV; (+2/+1) at 4.86 eV; (+1/0) at 4.97 eV. That puts (+3/+2) 0.88 eV, (+2/+1) 0.72 eV and (+1/0) 0.61 eV below HSE06's conduction-band bottom.", "These further numbers aren't settled. By DD-RSH-CAM's own states, at +3, +2, +1, 0, −1, −2 and −3, (+3/+2) lies 1.46 eV below the conduction-band bottom, (+2/+1) lies 0.90 eV below the conduction-band bottom, (+1/0) lies 0.80 eV below the conduction-band bottom, (0/−1) lies 0.65 eV below the conduction-band bottom and (−1/−2) lies 0.26 eV below the conduction-band bottom. The energy of so spread an electron depends on the cell. At its one k-point, the perfect crystal's lowest empty level lies 0.05 eV above the conduction-band bottom, and the electron gains up to 0.38 eV by exchange with itself."], "on_the_method": {"known_error": "This sort of defect wasn't checked systematically, but donors' levels deeper than 0.1 eV were 0.4 eV from measured ones on average, and anion vacancies' 0.2 eV."}}, "run_times": {"this_property": ["Our DFT code, r²SCAN DFPT permittivity and Born charges with their ground state (60 atoms, 16 k-points, further k-points of its own for the field's response): 60 s on 16 vCPUs (AMD EPYC).", "Our DFT code, RPA@r²SCAN dielectric matrix at one q-point with its ground state (60 atoms, 2 k-points, 3,189 empty bands, 100 eV screening cutoff): 7.4 min on 16 vCPUs (AMD EPYC).", "Our DFT code, DD-RSH-CAM single point (60 atoms, 8 k-points): 5.0 min on 32 vCPUs (AMD EPYC).", "Our DFT code, DD-RSH-CAM's screened stand-in single point with band energies (60 atoms, 8 k-points, bands at 3 k-points): 7.3 min on 32 vCPUs (AMD EPYC).", "Our DFT code, r²SCAN single point (60 atoms, 16 k-points): 13 s on 16 vCPUs (AMD EPYC).", "Our DFT code, HSE06 single point with band energies (60 atoms, 8 k-points, bands at 3 k-points): 5.3 min on 32 vCPUs (AMD EPYC).", "Our DFT code, r²SCAN single point with band energies (60 atoms, 30 k-points, bands at 4 k-points): 22 s on 16 vCPUs (AMD EPYC).", "Our DFT code, r²SCAN DFPT Γ-point phonons, permittivity and Born charges with their ground state (60 atoms, 16 k-points, further k-points of its own for the field's response): 6.3 min on 16 vCPUs (AMD EPYC).", "pydefect, finite-size charge corrections, 38 runs: 2 to 3 s each on 4 vCPUs (AMD EPYC), summing to 95 s.", "Its runs, timed or not, include those on the perfect crystal, and the semilocal search for the defect's structures."]}}